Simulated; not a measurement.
{"material": "amorphous SiO₂/largely crystalline HfO₂ with an oxide layer of 50% B and 50% Mo", "family": "dipole layers between amorphous silica and largely crystalline hafnia", "design": {"dopant": "Mo", "codopant": "B", "share": 50}, "added_cations_1e14_per_cm2": {"B": 3.63, "Mo": 3.63}, "method": "Learned potentials made this structure. NEP89 quenched the two films, and PET-MAD relaxed them, and then, with every mass set to 25 u, melted the middle of the stack at 5000 K, held it at 3200 K for 4.5 ps, cooled it to 1400 K in 9 ps and then to 100 K, and relaxed it. r²SCAN at 500 eV (PAW, Γ point, dipole correction) then relaxed it for up to 12 steps, towards 0.12 eV/Å. Atoms tagged 0 stayed where the potentials put them, and those tagged 2 moved as one body. The undoped stacks' and crystalline oxides' values were calculated beforehand in the DFT code, with the same PAW files. A threshold shift is the vacuum step of a blank, which is the same stack with a layer of HfO₂, less this stack's.", "check_against_measurements": "This method missed its check: for six elements, differences between mean shifts were 0.32 V off, where 0.25 was allowed and predicting no change gives 0.44. That supports a large change's direction, and not its size. The other quantities are unchecked. No measured shift was compared for B. No measured shift was compared for Mo.", "limits": "There is no silicon channel, gate metal or fixed charge, and the layer was put at the interface by hand. The potentials have no explicit long-range electrostatics. PET-MAD's energies favour large dipoles more than r²SCAN's do, so it probably exaggerates differences between layers. The slab's free faces can set its gap. The melt's height is fixed by an assumed volume for each oxide, which the added thickness mostly repeats.", "note": "This is one small glass. Its step scatters from glass to glass by 0.6 to 1.2 V, depending on the layer, so only the mean of many is a prediction. A state's shares are as the DFT code divides it among the atoms, and another division would give other shares.", "zero_of_the_shifts": "The blank only adds HfO₂ to HfO₂, which should shift nothing, yet its vacuum step lies 0.26 ± 0.05 V from that of the stack with no layer, for an unknown cause. So the zero of these shifts is unsure by about that much, and those from the blank were mostly more negative than the measured ones. This layer's mean shift is negative from the blank and positive from the stack with no layer, so the calculation doesn't show which way it moves a threshold.", "threshold_shift_of_all_cells_V": {"mean": -0.224, "standard_error": 0.072, "cells": 122, "mean_from_the_stack_with_no_layer": 0.048}, "left_out_of_the_mean_because": "the gap was under 0.2 eV", "r2SCAN": {"vacuum_step_hafnia_less_silica_eV": 1.099, "slab_gap_eV": 0.101, "highest_filled_state_shares": {"O": 0.95, "Si": 0.0, "Hf": 0.05, "B": 0.0, "Mo": 0.0}, "lowest_empty_state_shares": {"O": 0.36, "Si": 0.02, "Hf": 0.0, "B": 0.01, "Mo": 0.6}, "threshold_shift_V": -2.774, "largest_force_left_eV_per_angstrom": 0.1, "dopants": {"B": {"effective_coordination_number": 2.95, "oxygen_bond_angstrom": 1.373, "share_of_its_oxygens_on_Si": 0.1, "share_of_its_oxygens_on_Hf": 0.4}, "Mo": {"effective_coordination_number": 4.0, "oxygen_bond_angstrom": 1.79, "share_of_its_oxygens_on_Si": 0.39, "share_of_its_oxygens_on_Hf": 0.28}}, "Si_O_Si_bridges": 43, "oxygens_on_one_Si": 10, "O_O_bonds": 0}, "structure_from_the_learned_potentials": {"cell_angstrom": [10.5, 10.5, 30.0], "elements": "O O O Si O O O Si Si Si O O O O Si O O O O O O O O O O Si Si O O O Si Si O Si O O Si O O O Si Si Si O Si O O Si O O O O O O O O Si O Si O O Si Si O Si O Si Si O Si O O O Hf O O Hf O O Hf O O O Hf O O Hf Hf Hf O O Hf Hf O O O Hf Hf O O O O O O O Hf O Hf Hf Hf O O O O O O O Hf O O Hf O O Hf O Hf O O O Hf Hf O Hf O O O O O O O O Hf Hf O B O B Mo B O O Mo O O O O O B Mo O Mo O O O O O O O O O", "tags": "10011101101011011000001010011010111000100000101001110010001011000011011122122111111212222111221121222212211112121222111122112111111121211222212111111111111111111111111111", "positions_angstrom": [[8.504, 9.963, 12.31], [8.244, 7.063, 5.225], [1.873, 1.411, 7.044], [6.335, 2.642, 14.16], [1.844, 4.296, 12.22], [2.304, 6.288, 10.245], [1.326, 9.439, 7.313], [6.911, 6.694, 10.576], [9.776, 2.558, 9.685], [7.905, 9.722, 8.52], [7.863, 3.278, 14.384], [9.821, 8.393, 6.503], [5.653, 7.701, 10.326], [2.751, 1.599, 11.44], [4.308, 3.884, 6.433], [0.488, 10.22, 11.786], [5.328, 3.591, 10.462], [9.495, 9.501, 8.85], [7.973, 9.884, 5.309], [5.726, 4.216, 5.71], [7.394, 2.097, 5.577], [3.8, 10.243, 7.538], [9.36, 1.481, 15.842], [7.485, 3.846, 7.626], [7.366, 5.988, 9.215], [7.238, 3.66, 6.014], [0.405, 1.994, 6.793], [0.544, 2.679, 10.652], [6.657, 5.529, 11.672], [1.698, 5.361, 7.78], [3.105, 0.092, 10.859], [2.68, 9.256, 8.161], [2.79, 3.833, 10.027], [8.581, 8.35, 12.495], [9.018, 1.346, 10.496], [7.784, 0.582, 7.639], [1.443, 4.853, 6.249], [3.001, 4.612, 5.739], [5.612, 3.578, 13.083], [8.394, 4.509, 5.235], [8.338, 4.94, 8.484], [3.43, 1.327, 7.434], [1.965, 6.646, 8.719], [0.536, 7.417, 8.776], [5.808, 9.283, 10.781], [4.382, 4.26, 8.037], [9.106, 4.039, 9.608], [0.031, 8.687, 7.906], [7.431, 8.528, 7.482], [2.287, 9.921, 9.619], [2.097, 7.003, 12.634], [4.646, 10.357, 10.462], [0.649, 3.451, 6.156], [0.347, 5.81, 5.446], [7.043, 9.812, 9.86], [4.195, 2.248, 6.346], [9.213, 5.822, 5.761], [9.158, 5.789, 7.388], [5.42, 4.52, 11.807], [9.852, 1.128, 5.913], [1.45, 9.158, 14.367], [1.991, 3.031, 11.167], [8.248, 0.815, 6.086], [3.086, 7.684, 8.1], [8.273, 8.459, 6.066], [10.147, 2.132, 8.189], [2.57, 5.714, 11.738], [4.173, 3.394, 9.355], [3.798, 1.894, 8.906], [9.588, 0.535, 11.798], [8.134, 7.562, 11.178], [4.134, 5.467, 11.996], [9.22, 1.035, 22.5], [5.297, 9.871, 23.2], [4.83, 6.221, 20.424], [4.023, 2.729, 24.398], [5.496, 6.192, 22.888], [9.598, 7.907, 22.116], [9.972, 5.888, 20.779], [4.056, 4.077, 20.155], [10.264, 4.22, 18.79], [5.926, 0.48, 16.149], [0.015, 4.012, 14.981], [2.916, 7.754, 24.144], [0.313, 10.184, 20.567], [1.128, 4.405, 22.705], [5.39, 2.659, 22.857], [7.85, 0.992, 24.036], [0.459, 6.401, 22.688], [7.73, 8.048, 13.84], [0.405, 0.98, 18.452], [1.092, 9.538, 18.851], [2.676, 4.408, 24.007], [3.477, 9.709, 24.593], [8.99, 3.857, 22.24], [7.253, 6.976, 21.826], [0.058, 2.603, 22.964], [4.342, 0.719, 20.293], [6.096, 8.14, 23.689], [6.945, 5.979, 24.385], [3.882, 4.312, 22.362], [6.411, 4.377, 22.481], [2.881, 6.903, 16.358], [8.81, 9.513, 23.998], [1.222, 8.35, 23.235], [1.118, 2.734, 19.188], [2.985, 2.19, 19.681], [6.025, 9.812, 14.276], [8.839, 4.107, 20.227], [8.071, 7.614, 23.559], [5.009, 9.438, 21.077], [9.219, 2.662, 24.517], [9.204, 5.968, 14.804], [1.545, 2.738, 24.57], [1.647, 6.163, 24.449], [1.2, 0.746, 23.029], [5.401, 0.354, 18.729], [8.502, 7.615, 20.301], [1.981, 9.784, 16.882], [0.809, 6.03, 17.231], [10.308, 9.842, 22.436], [3.95, 7.782, 22.486], [0.107, 2.483, 20.797], [9.042, 0.723, 19.853], [6.234, 0.049, 24.775], [6.649, 9.71, 17.81], [7.02, 8.032, 18.88], [5.21, 2.537, 20.784], [8.318, 9.603, 20.765], [3.63, 7.94, 20.467], [6.014, 6.147, 18.587], [10.279, 7.976, 19.13], [7.982, 4.305, 23.883], [2.386, 7.583, 18.604], [6.513, 0.93, 22.471], [1.896, 6.928, 20.997], [2.231, 4.586, 19.443], [6.744, 2.744, 24.366], [9.375, 6.038, 23.895], [3.9, 0.932, 22.522], [4.101, 6.02, 24.407], [0.866, 6.112, 19.277], [2.776, 1.128, 24.168], [7.694, 5.609, 19.513], [1.605, 6.359, 16.228], [5.924, 9.233, 12.381], [3.304, 7.367, 17.578], [1.344, 8.695, 12.743], [10.449, 5.429, 14.927], [8.022, 2.389, 19.806], [3.756, 1.432, 16.47], [9.513, 2.541, 14.575], [6.69, 8.668, 15.892], [5.489, 2.731, 15.538], [2.821, 9.782, 19.811], [1.125, 6.102, 14.94], [5.067, 4.444, 18.509], [5.114, 1.56, 16.141], [8.036, 7.236, 15.661], [2.854, 9.536, 12.092], [2.645, 0.253, 15.574], [9.752, 1.702, 12.978], [10.135, 7.943, 12.721], [7.058, 6.148, 16.65], [1.494, 1.292, 14.84], [4.596, 7.601, 17.931], [9.195, 7.998, 16.586], [8.336, 0.018, 18.145], [4.009, 10.029, 14.564], [6.546, 1.136, 13.668]]}, "structure_after_r2SCAN": {"cell_angstrom": [10.5, 10.5, 30.0], "elements": "O O O Si O O O Si Si Si O O O O Si O O O O O O O O O O Si Si O O O Si Si O Si O O Si O O O Si Si Si O Si O O Si O O O O O O O O Si O Si O O Si Si O Si O Si Si O Si O O O Hf O O Hf O O Hf O O O Hf O O Hf Hf Hf O O Hf Hf O O O Hf Hf O O O O O O O Hf O Hf Hf Hf O O O O O O O Hf O O Hf O O Hf O Hf O O O Hf Hf O Hf O O O O O O O O Hf Hf O B O B Mo B O O Mo O O O O O B Mo O Mo O O O O O O O O O", "tags": "10011101101011011000001010011010111000100000101001110010001011000011011122122111111212222111221121222212211112121222111122112111111121211222212111111111111111111111111111", "positions_angstrom": [[8.541, 9.992, 12.341], [8.244, 7.063, 5.225], [1.873, 1.411, 7.044], [6.417, 2.636, 14.19], [1.869, 4.283, 12.231], [2.308, 6.278, 10.246], [1.326, 9.439, 7.313], [6.963, 6.708, 10.628], [9.795, 2.556, 9.695], [7.905, 9.722, 8.52], [7.965, 3.23, 14.377], [9.821, 8.393, 6.503], [5.701, 7.709, 10.38], [2.759, 1.579, 11.439], [4.308, 3.884, 6.433], [0.533, 10.203, 11.817], [5.367, 3.578, 10.456], [9.495, 9.501, 8.85], [7.973, 9.884, 5.309], [5.726, 4.216, 5.71], [7.394, 2.097, 5.577], [3.8, 10.243, 7.538], [9.439, 1.485, 15.9], [7.485, 3.846, 7.626], [7.425, 6.02, 9.248], [7.238, 3.66, 6.014], [0.405, 1.994, 6.793], [0.591, 2.718, 10.605], [6.69, 5.514, 11.678], [1.698, 5.361, 7.78], [3.105, 0.058, 10.89], [2.68, 9.256, 8.161], [2.835, 3.834, 10.049], [8.575, 8.388, 12.604], [9.079, 1.343, 10.532], [7.784, 0.582, 7.639], [1.443, 4.853, 6.249], [3.001, 4.612, 5.739], [5.693, 3.549, 13.082], [8.394, 4.509, 5.235], [8.338, 4.94, 8.484], [3.43, 1.327, 7.434], [1.965, 6.646, 8.719], [0.536, 7.417, 8.776], [5.838, 9.295, 10.84], [4.382, 4.26, 8.037], [9.102, 4.026, 9.597], [0.031, 8.687, 7.906], [7.431, 8.528, 7.482], [2.297, 9.905, 9.626], [2.112, 6.975, 12.658], [4.648, 10.333, 10.482], [0.649, 3.451, 6.156], [0.347, 5.81, 5.446], [7.052, 9.816, 9.866], [4.195, 2.248, 6.346], [9.213, 5.822, 5.761], [9.158, 5.789, 7.388], [5.464, 4.493, 11.818], [9.852, 1.128, 5.913], [1.496, 9.188, 14.436], [2.022, 3.026, 11.179], [8.248, 0.815, 6.086], [3.086, 7.684, 8.1], [8.273, 8.459, 6.066], [10.147, 2.132, 8.189], [2.595, 5.702, 11.746], [4.201, 3.387, 9.362], [3.798, 1.894, 8.906], [9.651, 0.544, 11.85], [8.162, 7.57, 11.281], [4.162, 5.43, 11.985], [9.165, 1.145, 22.689], [5.241, 9.982, 23.39], [4.76, 6.348, 20.572], [3.967, 2.839, 24.587], [5.44, 6.302, 23.077], [9.535, 8.024, 22.292], [9.922, 5.996, 20.953], [3.993, 4.164, 20.348], [10.21, 4.321, 18.97], [5.933, 0.518, 16.203], [0.004, 4.073, 15.068], [2.861, 7.864, 24.334], [0.262, 10.275, 20.743], [1.073, 4.515, 22.894], [5.334, 2.769, 23.047], [7.795, 1.102, 24.225], [0.403, 6.511, 22.877], [7.733, 8.132, 13.951], [0.346, 1.078, 18.622], [1.037, 9.656, 19.045], [2.621, 4.518, 24.196], [3.422, 9.819, 24.782], [8.937, 3.963, 22.427], [7.196, 7.083, 22.004], [0.002, 2.713, 23.154], [4.306, 0.822, 20.457], [6.04, 8.25, 23.879], [6.889, 6.09, 24.574], [3.827, 4.422, 22.551], [6.355, 4.488, 22.67], [2.796, 7.04, 16.466], [8.755, 9.623, 24.187], [1.166, 8.46, 23.424], [1.065, 2.845, 19.383], [2.939, 2.294, 19.849], [6.021, 9.813, 14.386], [8.79, 4.212, 20.424], [8.016, 7.724, 23.748], [4.946, 9.547, 21.246], [9.163, 2.772, 24.707], [9.125, 5.99, 14.903], [1.49, 2.848, 24.759], [1.591, 6.273, 24.638], [1.145, 0.856, 23.219], [5.313, 0.427, 18.834], [8.452, 7.713, 20.49], [1.942, 9.963, 16.978], [0.776, 6.072, 17.372], [10.252, 9.952, 22.626], [3.894, 7.892, 22.676], [0.055, 2.577, 20.977], [8.981, 0.833, 20.011], [6.178, 0.159, 24.965], [6.586, 9.778, 17.963], [6.968, 8.129, 19.041], [5.152, 2.631, 20.961], [8.262, 9.714, 20.905], [3.557, 8.055, 20.681], [5.939, 6.24, 18.805], [10.243, 8.074, 19.289], [7.927, 4.416, 24.072], [2.376, 7.671, 18.746], [6.458, 1.041, 22.66], [1.827, 7.055, 21.162], [2.167, 4.686, 19.649], [6.688, 2.854, 24.555], [9.319, 6.148, 24.084], [3.844, 1.043, 22.711], [4.046, 6.13, 24.596], [0.814, 6.212, 19.446], [2.72, 1.238, 24.358], [7.641, 5.711, 19.689], [1.542, 6.456, 16.366], [5.95, 9.271, 12.434], [3.263, 7.454, 17.7], [1.362, 8.678, 12.828], [10.38, 5.507, 15.059], [7.972, 2.498, 19.979], [3.788, 1.524, 16.476], [9.629, 2.54, 14.635], [6.661, 8.695, 16.006], [5.581, 2.777, 15.568], [2.777, 9.887, 19.961], [1.033, 6.221, 15.074], [5.007, 4.533, 18.694], [5.155, 1.622, 16.182], [7.986, 7.265, 15.831], [2.865, 9.508, 12.122], [2.652, 0.33, 15.648], [9.851, 1.714, 13.008], [10.143, 7.991, 12.828], [7.032, 6.186, 16.819], [1.513, 1.368, 14.86], [4.576, 7.653, 17.974], [9.153, 7.991, 16.772], [8.245, 0.132, 18.285], [4.005, 10.042, 14.659], [6.572, 1.118, 13.722]]}, "run_times": ["melt and quench of 2 cells with the learned potential PET-MAD, 64 runs (170 atoms): 2,168 to 5,358 s each on 4 vCPUs (AMD EPYC, Intel Xeon).", "r²SCAN relaxation, 128 runs (170 atoms): 112 to 1,341 s each on 16 vCPUs (AMD EPYC, Intel Xeon).", "HSE06 single point, 4 runs (170 atoms): 652 to 922 s each on 16 vCPUs (AMD EPYC, Intel Xeon)."]}